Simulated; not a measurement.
{"formula": "La4Au", "space_group": "I4/mmm", "property": "orbital make-up of the electronic states", "method": {"name": "r²SCAN, with Löwdin's projections of the states", "program": "our DFT code", "known_error": "In our tests on 61 crystals, our DFT code and VASP agreed within 0.05 eV on a centre and 1 point on a share nine times in ten, but another choice of orbitals often changes a share by 10 to 60% of itself, and typically moves a centre by 0.1 eV, or by 0.3 for an early metal's d and 0.7 for a metal's p."}, "notes": ["Our DFT code projects the states on free atoms' orbitals, made orthogonal by Löwdin's method, and our own script averages over energy, so counts and shares are approximate.", "A shell's centre is the mean energy of the middle 80% of its filled states, over all its element's atoms, and its marks are the means around their 10% and 90% points. Its count includes its share of the bonds, so a formally empty shell has one too.", "Energies are from the Fermi level, and states are counted down to −12 eV, or −17 for La 5d. A shell may have gaps between its marks, so its centre is a mean and needn't be a level. Weight in a distant band can pull a mark far out, and the centre too.", "Densities of states are of both spins, and are converged to about 5%, except beside narrow peaks and in dips. Those at the Fermi level are averaged over about 0.1 eV, so beside a steep edge they take in its tail.", "The rest of the states lies in shells that aren't named, such as most elements' outer s, or in no orbital, as between the atoms. Most metals' empty p shells aren't projected on, so their neighbours' counts and shares take in part of that weight.", "The d shell of La is wide enough to take in part of the neighbours' states, so its weight in the filled states and at the Fermi level can be too high.", "The f shell of La is empty in the free atom, so its count is mixed in from other states, and its weight in the filled states and at the Fermi level depends much on the projection.", "These states are calculated without spin–orbit coupling, which would split Au 5d.", "The remaining notes are on the crystal's structure and ground state.", "r²SCAN can give a metal moments that are too large, or that the real one lacks, and can choose the wrong order."], "structure": {"cell": {"a": 3.812, "c": 23.338}, "sites": [["La", "4e", 0, 0, 0.1945], ["La", "4e", 0, 0, 0.4217], ["Au", "2a", 0, 0, 0]], "relaxed_in": "r²SCAN", "starting_structure": "a calculated one from the Alexandria database"}, "values": {"filled_shells": {"La 5d": {"electrons_per_atom": 2.2, "centre_eV": -1.05, "lower_mark_eV": -3.4, "upper_mark_eV": -0.3}, "La 4f": {"electrons_per_atom": 0.1, "centre_eV": -0.88, "lower_mark_eV": -3.8, "upper_mark_eV": -0.1}, "Au 5d": {"electrons_per_atom": 9.5, "centre_eV": -4.81, "lower_mark_eV": -5.1, "upper_mark_eV": -4.3}}, "states_at_the_fermi_level_per_eV_per_atom": 0.98, "mean_states_per_eV_per_atom_in_ranges_from_the_fermi_level": {"−1.5 to 0 eV": 1.22, "−0.3 to 0 eV": 0.86, "0 to 0.3 eV": 0.92, "0 to 1.5 eV": 1.51}, "shares_at_the_fermi_level_percent": {"La 5d": 75, "La 4f": 9, "Au 5d": 2, "the rest": 14}, "states_at_the_fermi_level_per_eV_per_atom_of_its_element": {"La 5d": 0.91, "La 4f": 0.11, "Au 5d": 0.11}}, "ground_state": {"method": "r²SCAN", "program": "our DFT code", "energy_above_hull_meV_per_atom": 13, "magnetic_order": "ferromagnetic"}, "notes_on_the_results": {"notes": ["Within 1.5 eV of the Fermi level the density of states, per eV and atom and averaged over about 0.1 eV, is highest (2.68) at the upper end of that range. Within 1.5 eV of the Fermi level it is lowest (0.81) at +0.30 eV."]}, "run_times": {"this_property": ["Our DFT code, r²SCAN single point with density of states, 2 runs (5 atoms, 10×10×10 k-mesh, 18×18×18 k-mesh for the density of states, spin-polarised): 82 s to 2.2 min each on 16 vCPUs (Intel Xeon)."]}}